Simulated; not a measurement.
{"formula": "Zn2SnO4", "space_group": "Cmmm", "property": "Seebeck coefficient against doping and temperature", "of": {"carriers": "electrons"}, "method": {"name": "Boltzmann equation at a constant relaxation time, on r²SCAN's bands with spin–orbit coupling", "program": "The DFT code and BoltzTraP2 26.3.1"}, "notes": ["BoltzTraP2 interpolated the bands from 314 k-points that symmetry leaves distinct, and misses further points near the edges by about 1 meV.", "Each mass is that of one parabolic band with as many electrons and the same conductivity or Seebeck coefficient.", "The values without an axis are for grains of all orientations side by side.", "While one sign of carrier conducts, the coefficient depends on how the relaxation time changes with energy, and not on its length. The second set of values has scattering in proportion to the density of states, which in doped crystals missed measurements by more, nearly always falling short, and sometimes had the wrong sign.", "The highest power factor is sought among the dopings of 10¹⁷ to 10²¹ per cm³ that give the coefficient the carriers' own sign, and leave the Fermi level within 0.5 eV of the gap.", "Doping only moves the Fermi level in the static crystal's bands, which is crude at 10²¹ per cm³. Phonon drag and polarons are left out, and whether the crystal can be so doped or so heated isn't calculated.", "The remaining notes are on the crystal's structure and ground state.", "The gap of an oxide of Zn, Cd, In or tetravalent Sn in r²SCAN is often half the real one."], "caution": "Some of these results are doubtful; see the notes after them.", "values": {"net_doping_per_cm3": [1e+18, 1e+19, 1e+20, 1e+21], "seebeck_coefficient_microvolt_per_K": {"300 K": [-293, -121, -32, null], "600 K": [-384, -196, -63, null], "900 K": [-439, -247, -93, null]}, "seebeck_coefficient_with_scattering_by_density_of_states_microvolt_per_K": {"300 K": [-243, -84, -15, null], "600 K": [-331, -148, -32, null], "900 K": [-383, -193, -51, null]}, "seebeck_coefficient_by_axis_microvolt_per_K": {"a": {"300 K": [-292, -120, -32, null], "600 K": [-383, -195, -62, null], "900 K": [-437, -245, -91, null]}, "b": {"300 K": [-293, -121, -32, null], "600 K": [-384, -196, -64, null], "900 K": [-439, -247, -93, null]}, "c": {"300 K": [-293, -121, -32, null], "600 K": [-384, -196, -64, null], "900 K": [-440, -247, -94, null]}}, "conductivity_over_relaxation_time_1e18_per_ohm_m_s": {"300 K": [0.13, 1.3, 11, null], "600 K": [0.12, 1.2, 10, null], "900 K": [0.12, 1.2, 10, null]}, "conductivity_over_relaxation_time_by_axis_1e18_per_ohm_m_s": {"a": {"300 K": [0.13, 1.3, 11, null], "600 K": [0.13, 1.2, 10, null], "900 K": [0.12, 1.2, 10, null]}, "b": {"300 K": [0.13, 1.3, 11, null], "600 K": [0.13, 1.3, 11, null], "900 K": [0.12, 1.2, 11, null]}, "c": {"300 K": [0.12, 1.2, 10, null], "600 K": [0.12, 1.1, 9.9, null], "900 K": [0.11, 1.1, 9.7, null]}}, "undoped_seebeck_coefficient_microvolt_per_K": {"900 K": -584}, "undoped_seebeck_coefficient_with_scattering_by_density_of_states_microvolt_per_K": {"900 K": -676}, "undoped_seebeck_coefficient_by_axis_microvolt_per_K": {"a": {"900 K": -376}, "b": {"900 K": -722}, "c": {"900 K": -708}}, "undoped_conductivity_over_relaxation_time_1e18_per_ohm_m_s": {"900 K": 0.0042}, "undoped_conductivity_over_relaxation_time_by_axis_1e18_per_ohm_m_s": {"a": {"900 K": 0.0048}, "b": {"900 K": 0.004}, "c": {"900 K": 0.0037}}, "undoped_carriers_of_each_sign_per_cm3": {"900 K": 3.3e+16}, "fermi_level_above_the_conduction_band_bottom_eV": {"300 K": [-0.02, 0.07, 0.33, null], "600 K": [-0.1, 0.04, 0.32, null], "900 K": [-0.2, -0.01, 0.31, null]}, "conductivity_mass_in_electron_masses": {"300 K": [0.22, 0.22, 0.27, null], "600 K": [0.23, 0.23, 0.27, null], "900 K": [0.24, 0.24, 0.28, null]}, "seebeck_mass_in_electron_masses": {"300 K": [0.21, 0.21, 0.23, null], "600 K": [0.21, 0.21, 0.23, null], "900 K": [0.22, 0.22, 0.24, null]}, "highest_power_factor_over_relaxation_time_1e10_W_per_m_K2_s": {"300 K": 1.8, "600 K": 5.1, "900 K": 9.2}, "doping_at_that_power_factor_per_cm3": {"300 K": 8e+18, "600 K": 2e+19, "900 K": 5e+19}, "seebeck_coefficient_at_that_power_factor_microvolt_per_K": {"300 K": -135, "600 K": -134, "900 K": -133}, "gap_of_these_bands_eV": 1.33}, "structure": {"cell": {"a": 5.701, "b": 8.912, "c": 3.222}, "sites": [["Zn", "4i", 0, 0.163, 0], ["Sn", "2c", 0.5, 0, 0.5], ["O", "4g", 0.2533, 0, 0], ["O", "4j", 0, 0.2759, 0.5]], "relaxed_in": "r²SCAN", "starting_structure": "a guess, made by putting other elements into another crystal's structure, and relaxing or resizing it with learned potentials"}, "ground_state": {"method": "r²SCAN", "program": "dft", "energy_above_hull_meV_per_atom": 51, "magnetic_order": "none"}, "notes_on_the_results": {"notes": ["The bands have a gap of 1.33 eV, against a gap of 1.33 eV without spin–orbit coupling.", "Within 0.3 eV of their bottom, the conduction bands have minima at Γ (one valley).", "The undoped values hang on the gap, and the coefficient above all on the assumption that electrons and holes have the same relaxation time. At 900 K they hold only for a perfect crystal, since a real one's defects can outnumber so few carriers. At 900 K the coefficient can be tens of μV/K off, since the sums count no state over 18 kT from the Fermi level. At 300 and 600 K the gap is too wide for the sums to give them.", "A null Seebeck coefficient at one doping is where the Fermi level would lie over 0.5 eV beyond the gap, which wasn't calculated.", "The remaining notes are on the crystal's structure and ground state.", "Another structure of this formula, one from the Materials Project in space group Imma, lies 32 meV per atom below the crystal."], "on_the_method": {"known_error": "In our only tests with gaps over 1 eV in r²SCAN, on three oxides and TiCoSb, whose gaps reach 2.2 eV, it fell short of all 14 measured coefficients, typically by a third."}}, "run_times": {"this_property": ["r²SCAN+SOC single point with band energies, 2 runs (7 atoms, 120 k-points): 9 s (bands at 92 k-points) and 17 s (bands at 222 k-points) on 16 vCPUs (AMD EPYC).", "r²SCAN+SOC single point with band energies (7 atoms, 120 k-points, bands at 40 k-points): 14 s on 4 vCPUs (AMD EPYC).", "BoltzTraP2, band interpolation and Boltzmann transport (7 atoms, 7 bands, 314 irreducible k-points): 7 s on 4 vCPUs (Intel Xeon).", "BoltzTraP2, band interpolation and search for valleys (7 atoms, 7 bands, 314 irreducible k-points): 4 s on 4 vCPUs (Intel Xeon).", "Together these used 8.6 vCPU-minutes."]}}